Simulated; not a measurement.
{"formula": "NiHfF6", "space_group": "Fm-3m", "property": "magnetic ground state among collinear orders", "method": {"name": "r²SCAN+U (U = 2.4 eV on Ni)", "program": "dft", "known_error": "On oxides and halides with a U in our tests, it told rightly whether a magnet has a net moment or is an antiferromagnet in 158 of 184, missed measured ordered moments by 0.3 μB on average, and gave an order to 10 of 11 that really have none. Its competing phases and elements may have used any of our builds. Put on one zero, their energies agreed within 0.13 meV per atom in nine of ten, but about one magnetic run in fifty ended in another state."}, "notes": ["The moments are spins alone, and a site's is that within a sphere whose radius is about 0.4 of its atom's shortest bond.", "The values with spin–orbit coupling rest on a further run, with no atom moved and the spins started along c. All the others leave it out.", "In our tests on five chlorides and bromides, the gap in r²SCAN with a U was up to 1.5 eV too narrow. We have tested no fluoride, whose gap may be several eV too narrow."], "caution": "Some of these results are doubtful; see the notes after them.", "values": {"magnetic_order": "antiferromagnetic", "kind_of_order_is_decided_in_this_method": true, "net_moment_μB_per_formula_unit": 0.0, "site_moments_μB": {"Ni": [1.77, -1.77]}, "with_spin_orbit": {"sizes_of_spin_moments_μB": {"Ni": 1.77}}, "without_it_on_the_same_k_points": {"sizes_of_spin_moments_μB": {"Ni": 1.77}}, "list_of_orders": [{"order": "the ground state's order (spins opposed in half of the Ni–Ni pairs at 5.65 Å)", "energy_meV_per_magnetic_atom": -1.9}, {"order": "spins opposed in 2/3 of the Ni–Ni pairs at 5.65 Å", "energy_meV_per_magnetic_atom": 0.0}, {"order": "parallel spins", "energy_meV_per_magnetic_atom": 0}, {"order": "no moments", "energy_meV_per_magnetic_atom": 3191}]}, "structure": {"cell": {"a": 7.986}, "sites": [["Ni", "4a", 0, 0, 0], ["Hf", "4b", 0.5, 0.5, 0.5], ["F", "24e", 0.2498, 0, 0]], "relaxed_in": "r²SCAN+U (U = 2.4 eV on Ni)", "starting_structure": "a calculated one from the Open Quantum Materials Database"}, "ground_state": {"method": "r²SCAN+U", "program": "dft", "energy_above_hull_meV_per_atom": 19}, "notes_on_the_results": {"notes": ["By their coarse meshes of k-points, the list's energies can be several meV off.", "Spins are opposed in half of the Ni–Ni pairs at 5.65 Å and in all at 7.99 Å. The spins form alternating (111) layers, 4.6 Å apart.", "This is the lowest state found from four collinear starts. The list's distances and energies, per Ni, are from rougher runs with fewer k-points, on the structure relaxed from parallel spins. With the full k-points, and relaxed only where that promised a gain, this state lies 1.9 meV per Ni below parallel spins. Relaxing this order promised next to no gain, so its structure is the one to which the parallel start relaxed. In the list, the state at +3191 is a metal."]}}